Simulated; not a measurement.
{"series": "Planar faults in L1₂ Al3Sc", "what_changes": "the fault or slip", "about": "These values are gathered from the members' own records, and the series may have further members that aren't given here. A pair of members is compared in the methods that have both. The methods disagree on it if two put it in opposite orders, each by more than any stated margin, and it's otherwise too close to tell if one is within that margin. Signs are counted likewise. A percentage is null where the mean size is within the margin. Agreement between methods doesn't show that they're right.", "quantities": [{"quantity": "the fault's energy, in mJ/m²", "methods_and_checks": [{"for": ["antiphase boundary on (0 0 1), with a shift of 1/2[1 1 0]", "antiphase boundary on (1 1 1), with a shift of 1/2[1 -1 0]", "complex stacking fault on (1 1 1), with a shift of 1/6[1 1 -2]", "superlattice extrinsic stacking fault on (1 1 1), with a shift of 1/3[-1 -1 2] on each of two neighbouring planes", "superlattice intrinsic stacking fault on (1 1 1), with a shift of 1/3[-1 -1 2]"], "about": "r²SCAN relaxed a member in our DFT code, with plane waves and PAW, and any other functional is a single point on that structure, scaled to its own volume but for HSE06 and TASK. This method missed its check against measurements. On 15 faults in eight ordered metals the median error was 41% (57 mJ/m²), 13 were too high, seven of them twofold or more, and only 52 of 75 pairs were in the right order."}, {"for": ["coherent twin boundary on (1 1 1)"], "about": "r²SCAN relaxed a member in our DFT code, with plane waves and PAW, and any other functional is a single point on that structure, scaled to its own volume but for HSE06 and TASK. Boundaries of this sort haven't been checked against measurements."}], "members": [{"member": "antiphase boundary on (0 0 1), with a shift of 1/2[1 1 0]", "r2SCAN": 372.0, "PBEsol": 338.0, "RPBE": 283.0, "LDA": 376.0}, {"member": "antiphase boundary on (1 1 1), with a shift of 1/2[1 -1 0]", "r2SCAN": 603.0, "PBEsol": 560.0, "RPBE": 487.0, "LDA": 609.0}, {"member": "coherent twin boundary on (1 1 1)", "r2SCAN": 72.7, "PBEsol": 80.2, "RPBE": 64.5, "LDA": 90.4}, {"member": "complex stacking fault on (1 1 1), with a shift of 1/6[1 1 -2]", "r2SCAN": 572.0, "PBEsol": 523.0, "RPBE": 453.0, "LDA": 569.0, "r2SCAN in VASP": 574.0}, {"member": "superlattice extrinsic stacking fault on (1 1 1), with a shift of 1/3[-1 -1 2] on each of two neighbouring planes", "r2SCAN": 141.0, "PBEsol": 157.0, "RPBE": 128.0, "LDA": 176.0}, {"member": "superlattice intrinsic stacking fault on (1 1 1), with a shift of 1/3[-1 -1 2]", "r2SCAN": 224.0, "PBEsol": 234.0, "RPBE": 197.0, "LDA": 259.0}], "agreement": {"margin": 2.0, "all methods": {"on_each_member's_sign": {"agree": 6, "disagree": 0}, "on_each_pair's_order": {"agree": 15, "disagree": 0}}, "PBEsol against r2SCAN": {"on_each_member's_sign": {"agree": 6, "disagree": 0}, "on_each_pair's_order": {"agree": 15, "disagree": 0}, "mean_difference": -15.4, "mean_absolute_difference_as_percent_of_the_mean_size": 8.0, "mean_absolute_difference_in_changes_between_members_as_percent_of_their_mean_size": 12.8}, "RPBE against r2SCAN": {"on_each_member's_sign": {"agree": 6, "disagree": 0}, "on_each_pair's_order": {"agree": 15, "disagree": 0}, "mean_difference": -62.0, "mean_absolute_difference_as_percent_of_the_mean_size": 18.8, "mean_absolute_difference_in_changes_between_members_as_percent_of_their_mean_size": 22.6}, "LDA against r2SCAN": {"on_each_member's_sign": {"agree": 6, "disagree": 0}, "on_each_pair's_order": {"agree": 15, "disagree": 0}, "mean_difference": 15.8, "mean_absolute_difference_as_percent_of_the_mean_size": 5.1, "mean_absolute_difference_in_changes_between_members_as_percent_of_their_mean_size": 7.2}}}]}